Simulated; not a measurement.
{"formula": "LiLa3B2O8", "space_group": "P-3m1", "property": "refractive index and optical absorption", "method": {"name": "r²SCAN by independent particles, moved to HSE06's gap, without excitons, local fields, phonons or spin–orbit coupling", "program": "dft", "known_error": "In our tests on 54 crystals with direct gaps over 1.2 eV, it missed the refractive index measured below the gap by 3% on average, while Abbe numbers were about a quarter too high, and absorption near the edge was often only half the measured."}, "notes": ["r²SCAN misplaces the f levels of La, so the transitions from or to them are unreliable.", "The remaining notes are on the crystal's structure and ground state.", "The gap in r²SCAN is typically 20 to 30% too narrow, by our tests."], "structure": {"cell": {"a": 5.194, "c": 6.61}, "sites": [["Li", "1a", 0, 0, 0], ["La", "1b", 0, 0, 0.5], ["La", "2d", "1/3", "2/3", 0.1574], ["B", "2d", "1/3", "2/3", 0.7172], ["O", "2d", "1/3", "2/3", 0.4984], ["O", "6i", 0.1794, 0.8206, 0.8027]], "relaxed_in": "r²SCAN", "starting_structure": "a calculated one from the Alexandria database"}, "values": {"refractive_index_at_long_wavelengths": 2.0, "electronic_permittivity": 4.0, "refractive_index_at_589_nm": 2.03, "refractive_index_at_589_nm_by_polarisation": {"across c": 2.01, "along c": 2.08}, "birefringence_at_long_wavelengths": 0.066, "birefringence_at_589_nm": 0.07, "abbe_number": 43, "onset_of_direct_absorption_at_1_per_μm_eV": 5.81, "onset_above_band_gap_eV": 0.15, "onset_of_direct_absorption_at_10_per_μm_eV": 5.99, "direct_absorption_at_589_nm_per_μm": 0, "efficiency_of_an_ideal_solar_cell_0.5_μm_thick_by_direct_absorption_percent": 0.0}, "ground_state": {"method": "r²SCAN", "program": "dft", "energy_above_hull_meV_per_atom": 12, "magnetic_order": "none"}, "notes_on_the_results": {"notes": ["Every transition is moved up by 0.95 eV, which makes the least direct gap 5.74 eV, as in HSE06. The band gap in HSE06 is 5.66 eV, and without phonons nothing is absorbed between the two.", "The transition across r²SCAN's least direct gap, at Γ, is weak: its Kane energy 2|p|²/m is 0.10 eV, as a mean over polarisations (0.06 across c and 0.18 along c). Several states lie at each end, and the Kane energy is summed over those at one end. The first transition at that point whose mean Kane energy is 1 eV or more lies 0.15 eV higher.", "Some polarisation reaches 1 per μm at 5.76 eV, and at 5.88 eV all of them do, a spread of 0.13 eV. By axis, it is first reached at 5.88 eV across c and 5.76 eV along c.", "Up to 13 eV, the mean ε₂, smoothed by 0.1 eV, has peaks of 4.8 at 8.6 eV, 5.2 at 10.1 eV and 3.5 at 12.2 eV.", "The onsets share the error of HSE06's gap. In our tests on crystals other than halides to which it gave 4 to 6 eV, HSE06 missed 14 measured band gaps by 0.4 eV on average, nearly always too narrow, and 28 edges of absorption by as much, either way."]}, "run_times": {"this_property": ["HSE06 single point with band energies (14 atoms, 36 k-points, bands at 4 k-points): 15 s on 16 vCPUs (Intel Xeon).", "r²SCAN single point with independent-particle optics (14 atoms, 144 k-points, 118 bands, k·p interpolation between the k-points): 64 s on 4 vCPUs (Intel Xeon).", "r²SCAN single point with independent-particle optics (14 atoms, 144 k-points, 1 k-point for the optics, 61 empty bands): 20 s on 4 vCPUs (Intel Xeon).", "Together these used 9.6 vCPU-minutes."]}}